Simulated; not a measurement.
{"material": "amorphous Hf₅₃Al₃₉Nb₈ oxide", "nominal_atomic_percent": {"Al": 13.71, "Hf": 18.63, "Nb": 2.81, "O": 64.85}, "how_its_cells_were_made": "The learned potential PET-MAD-S 1.6 cooled 6 melts of about 97 atoms (starting temperature 3600 to 4400 K) at 79 to 97 K/ps, with its pressure corrected to DFT's, to 45% of their starting temperature, and then to 300 K in a few ps. VASP, in r²SCAN+rVV10 without spin, then relaxed each glass's atoms and volume at 0 K. Springs kept the hot anions from pairing. So fast a quench leaves more disorder than a real glass has, and the composition may really crystallise or unmix.", "cells": 6, "density": {"method": "The volume that VASP's r²SCAN+rVV10 gave after the learned potential's quench.", "known_error": "It was 4% from the measured density (root mean square) in 45 oxide glasses and dense films.", "g_per_cm3": 6.97}, "thermal_conductivity": {"method": "Calculated by the harmonic theory of Allen and Feldman, in r²SCAN+rVV10 without spin, by our plane-wave PAW DFT code. That relaxed each cell's atoms again at its volume, to 0.003 eV/Å, and found its force constants by perturbation theory, at 500 eV and Γ. They were interpolated to 4×4×4 wavevectors, with the long-ranged forces of the Born charges. A mode's diffusivity sums its couplings to the others by the heat flux, and we gave that sum's delta function a Gaussian's standard deviation of 1.3 to 1.4 meV, which is four spacings of the lower half of the modes. The modes have Bose–Einstein statistics, and the structure is frozen at every temperature. Anharmonicity, the long free paths of sound waves, any electrons' heat and a film's interfaces are left out.", "known_error": "It usually reads low, and it failed its check on films. For about 55 bulk oxide glasses at room temperature, it gave a median 0.8 of the measured value, and 0.65 to 1.1 for eight in ten. About a quarter of those were measured as diffusivities, which we multiplied by our own heat capacities. For 19 oxide and nitride films the median was 0.8 too, but that range was 0.5 to 1.6, and it predicted the changes between one laboratory's films no better than assuming none. In–Zn and In–Ga–Zn oxides read 0.45 to 0.75, and no oxide of Hf or Zr could be checked. Other temperatures are nearly unchecked, and the cold values can be much lower still, as Si₃N₄'s was at 100 K.", "numerical_tests": "In tests on three to fourteen oxide cells each, other k-points, a higher cutoff or HSE06 moved the value at 300 K by under 2%. Twice the atoms moved Al₂O₃'s by 2%, and SiO₂'s by −1 ± 8%. VASP's force constants, with our own sum, agreed within 3% in two cells.", "at_300_k_w_per_m_k": 0.855, "its_standard_error_over_the_cells": 0.02, "by_cell_at_300_k_w_per_m_k": {"1": 0.871, "2": 0.892, "3": 0.926, "4": 0.824, "5": 0.797, "6": 0.817}, "thermal_diffusivity_at_300_k_mm2_per_s": 0.344, "by_temperature_w_per_m_k": {"100 K": 0.372, "150 K": 0.542, "200 K": 0.677, "250 K": 0.779, "300 K": 0.855, "400 K": 0.953, "500 K": 1.01, "600 K": 1.04}}, "minimum_thermal_conductivity": {"method": "Cahill and Pohl's formula, for comparison, with the speeds of sound from Voigt's averages of VASP's r²SCAN+rVV10 elastic constants. For those a learned potential proposed how the ions follow a strain.", "known_error": "For about 75 oxides and nitrides, the value at 300 K was a median 1.0 times the measured one, and 0.7 to 1.6 for eight in ten. Such cells' Young's moduli average about a fifth under the measured ones, so the speeds are probably a tenth low.", "longitudinal_and_transverse_speeds_km_per_s": [5.21, 2.8], "at_300_k_w_per_m_k": 1.0, "at_high_temperature_w_per_m_k": 1.2}, "thermodynamics": {"method": "Our harmonic sums over the same r²SCAN+rVV10 modes of our DFT code, at constant volume.", "known_error": "They weren't checked against measurements. They leave out anharmonicity, expansion, the glass transition and the configurational entropy.", "heat_capacity_j_per_g_k": {"100 K": 0.134, "150 K": 0.209, "200 K": 0.271, "250 K": 0.32, "300 K": 0.357, "400 K": 0.405, "500 K": 0.434, "600 K": 0.452}, "vibrational_entropy_at_300_k_j_per_k_and_mole_of_atoms": 17.6, "zero_point_energy_mev_per_atom": 76.3}, "vibrations": {"method": "Our sums over the same harmonic r²SCAN+rVV10 modes and Allen–Feldman diffusivities of our DFT code, with the cells pooled. A participation ratio is 1 where all atoms share a mode's energy equally.", "known_error": "They weren't checked against measurements. In four cells of various glasses, VASP's wavenumbers agreed within about 5 cm⁻¹ (root mean square). So small a cell describes the lowest band poorly, and overstates a localised mode's participation ratio.", "columns": ["per cent of the modes", "their mean diffusivity in mm²/s", "per cent of the conductivity at 300 K", "their mean participation ratio at Γ", "per cent of the infrared intensity at Γ, by the Born charges of every cell"], "by_wavenumber_per_cm": {"0 to 100": [7.5, 0.571, 17.3, 0.2, 0.7], "100 to 200": [15.5, 0.35, 21.2, 0.27, 3.8], "200 to 300": [14.5, 0.319, 16.7, 0.4, 11.4], "300 to 400": [13.9, 0.328, 14.8, 0.39, 17.5], "400 to 500": [13.6, 0.322, 12.3, 0.37, 20.0], "500 to 600": [11.8, 0.289, 8.0, 0.34, 18.1], "600 to 700": [9.1, 0.285, 5.0, 0.3, 13.0], "700 to 800": [7.6, 0.273, 3.2, 0.25, 8.8], "800 to 900": [5.3, 0.197, 1.3, 0.15, 5.0], "900 to 1000": [1.1, 0.143, 0.2, 0.05, 1.7], "1000 to 1100": [0.1, 0.049, 0.0, 0.02, 0.1]}}, "dielectric_response": {"method": "Perturbation theory in r²SCAN+rVV10 by our DFT code, on a shifted 2×2×2 mesh, with the ions' part from the harmonic modes at Γ. One soft mode can dominate that part in a cell, so these are medians over every cell.", "known_error": "These weren't themselves checked against measurements. In 356 oxide cells both constants were a median 2% above those of a method in VASP, whose static constant erred by about 25% against measured oxides. That one was 1.6 to 1.8 times too high for five of nine films with much La or Zr, and only 0.4 to 0.6 of the four highest measured constants, those of Nb₂O₅, SrTa₂O₆, LaLuO₃ and a bismuth borate.", "electronic_dielectric_constant": 3.87, "static_dielectric_constant": 15.2, "mean_born_charges_e": {"Al": 3.02, "Hf": 4.85, "Nb": 5.38, "O": -2.26}}, "run_times": ["r²SCAN+rVV10 relaxation, perturbation theory with a field and Allen–Feldman sums in our DFT code, 6 runs (96 to 99 atoms): 513 to 692 s each on 16 vCPUs (AMD EPYC)."]}